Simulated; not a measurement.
{"formula": "Ga2O3", "crystal": "β-Ga2O3", "space_group": "C2/m", "property": "how much a point defect lowers the lattice thermal conductivity", "of": {"defect": "H on O's site", "site": "4i (0.4963, 0, 0.7561)", "charge": 1, "unpaired_electrons": 0, "guest's_distance_from_that_site_in_r²SCAN_Å": 0.31, "masses_amu": {"H": 1.0, "O": 16.0}, "1e20_per_cm3_as_percent_of_the_atoms": 0.11}, "series": ["Defects on O's site in β-Ga2O3, at a charge of +1, as scatterers of heat", "H on O's site in β-Ga2O3, at each charge, as a scatterer of heat", "H on O's site in different crystals, at a charge of +1, as a scatterer of heat"], "method": {"programs": "VASP 6.6.1 for the forces, phono3py 4.13 for three-phonon scattering and the Boltzmann equation, FourPhonon 1.3 for four-phonon scattering, and our own scripts for the sum over the three lowest branches, isotope scattering (by Tamura's formula), relaxations, force constants and T-matrix", "steps": ["The defect's spin and starting structure were taken from a separate search of ours in VASP, among several structures. By that search's energies in r²SCAN, set against HSE06's band edges, this is its stable charge for Fermi levels from 0 to 4.14 eV above the valence-band top, in a gap of 4.2 eV.", "It was relaxed in r²SCAN in supercells of 90 and 160 sites, and from r²SCAN's structure in HSE06 and in PBEsol in 90, each at that method's own lattice constants, in a uniform background charge. Its distances and stretching constants are given for the large supercell in r²SCAN, and for the small one in the other two.", "In each of those, force constants were calculated for the guest and its first neighbours, and for any far-moved or spin-bearing atoms and their neighbours, by moves of ±0.02 Å, with symmetry used for equivalent atoms. In r²SCAN's small supercell that was done for the nearest 16 atoms, out to about the second neighbours, and every method takes the outer ones' part from there. HSE06 and PBEsol take the change from the small supercell to the large one from r²SCAN. Further out, to about 9 Å, the change in the force constants comes from the defect's strain and the pure crystal's third-order constants.", "Each phonon's rate of scattering is the T-matrix's, which holds to all orders for one defect in an endless crystal (after Mingo and others, 2010). It's averaged over the defect's orientations, multiplied by the concentration, and added to the phonon's other rates. A rate that is given for a frequency is a weighted mean over the phonons within about 12% of it, each scaled to it as the fourth power (or within about 20% and as the square, for the pure crystal's). So near a sharp resonance it can be far from the rate at that very frequency. Mass and bonds interfere, so their separate parts don't add up to the whole. A resonance here is a frequency at which one scattering channel's phase shift rises through an odd multiple of π/2, where that channel scatters as strongly as it can. It may be sharp or very broad, and is counted only if the shift goes on by at least 0.1π before it falls back. The shifts are found with the crystal's spectrum smoothed over about 0.2% of its highest frequency, so a resonance that needs a sharper feature of that spectrum, such as a flat band's edge, isn't counted. In 200 tests on coarser grids of frequencies and wavevectors, 96% gave the same result within 3%. In the others the lowest resonance moved by up to 60%, or was found on only one grid.", "The pure crystal was relaxed in each method, at 0 K and with no thermal expansion. HSE06's was relaxed in r²SCAN with the hybrid's change in the forces and stress added, as found in a supercell of 90 atoms.", "Its harmonic force constants come from moving each atom by ±0.02 Å, in r²SCAN in a supercell of 160 atoms. HSE06's and PBEsol's are those, plus the method's own difference from r²SCAN in 90 atoms. Each supercell has one k-point, away from Γ, and a cutoff of 420 eV. The dipoles' long-range part has VASP's Born charges in PBEsol, and the electronic permittivity in r²SCAN from our DFT code. It's multiplied by 1.05 in HSE06 and 0.91 in PBEsol, as fitted to their distant force constants.", "Its third- and fourth-order constants were fitted to the forces in small, randomly shaken supercells, in r²SCAN and in PBEsol. HSE06 has no fit of its own. It takes r²SCAN's, with the third order multiplied by 0.99, the ratio of the two methods' cubic forces in one shaken supercell.", "The conductivity is the lattice's alone, with three-phonon, four-phonon and natural isotope scattering, and is a mean over directions unless one is named. Relaxation times were summed over a mesh of 2,990 wavevectors, except in the three lowest branches, which our own script summed over 6,000 distinct ones that crowd towards Γ. There the three- and four-phonon rates are interpolated, with the three-phonon ones near Γ calculated on meshes two and four times as fine. For longer waves than were calculated, both are taken to fall as the square of the frequency. What the full solution of the Boltzmann equation adds to the relaxation times' result was taken from a mesh of 126 wavevectors, and the tunnelling between branches was added."], "known_error": "This method missed our pass mark against measurements at 300 K. For 11 impurities that give few free carriers, r²SCAN's added thermal resistivity is typically off by a factor of 1.6, either way, where the mark was 1.5. The worst three are off by 2.5 to 3, and the conductivity itself typically by 22%. Of 21 pairs of their samples that differ clearly, 15 are in the right order. A twelfth impurity gave no result. No oxide is in that check. It's much worse for dopants that give free carriers. For five in Si, 3C-SiC and GaN, the measured added resistivity is typically four times r²SCAN's, and can be far more, probably because the carriers' own scattering is left out. So these values aren't those of a crystal with that many free carriers. The change in the force constants is cut off beyond the nearest atoms, in every method alike. Against r²SCAN's own forces for a frozen sound wave, on ten dopants, that put the bonds' part of the scattering off by about 10% in the middle of the acoustic band, and by a typical factor of 1.5 (2.7 at worst) at the lowest frequencies tested, either way. Against published calculations of 12 defects, r²SCAN's added resistivity is within 40% for nine. For three shallow dopants it's about two to four times smaller than theirs, which we haven't explained."}, "results": {"r²SCAN": {"mean_conductivity_at_300_K_without_free_carriers_W_per_m_K": {"pure": 19.0, "1e17 per cm³": 19.0, "1e18 per cm³": 19.0, "1e19 per cm³": 18.8, "1e20 per cm³": 17.3, "1e21 per cm³": 12.2}, "defects_per_cm3_that_lower_it_by": {"a tenth": 1.1e+20, "half": "over 1e21"}, "with_1e20_defects_per_cm3": {"fall_at_300_K_percent": 9.2, "added_thermal_resistivity_at_300_K_m_K_per_kW": 5.3, "conductivity_at_300_K_with_part_of_the_scattering_W_per_m_K": {"the change of mass alone": 18.9, "the change of the bonds alone": 17.1}, "other_conductivities_W_per_m_K": {"along a, at 300 K": {"pure": 14.1, "with_defects": 12.9}, "along b, at 300 K": {"pure": 24.5, "with_defects": 21.9}, "across a and b, at 300 K": {"pure": 18.6, "with_defects": 17.0}, "at 200 K": {"pure": 32.5, "with_defects": 27.8}, "at 400 K": {"pure": 13.6, "with_defects": 12.7}, "at 600 K": {"pure": 8.71, "with_defects": 8.35}, "with boundaries that limit free paths to 20 nm, at 300 K": {"pure": 6.17, "with_defects": 5.63}, "with boundaries that limit free paths to 100 nm, at 300 K": {"pure": 10.2, "with_defects": 9.07}, "with boundaries that limit free paths to 1000 nm, at 300 K": {"pure": 15.0, "with_defects": 13.4}}, "below_which_half_of_the_heat_is_carried_by_relaxation_times_at_300_K": {"frequency_THz": {"pure": 2.3}, "free_path_nm": {"pure": 79}}, "mean_scattering_rates_of_phonons_at_300_K_per_ns": {"1 THz": {"by_the_defects": 0.18, "by_their_mass_alone": 0.0033, "by_their_bonds_alone": 0.18, "in_the_pure_crystal": 16}, "1.5 THz": {"by_the_defects": 0.88, "by_their_mass_alone": 0.016, "by_their_bonds_alone": 0.88, "in_the_pure_crystal": 36}, "2 THz": {"by_the_defects": 2.9, "by_their_mass_alone": 0.055, "by_their_bonds_alone": 3.1, "in_the_pure_crystal": 63}, "3 THz": {"by_the_defects": 35, "by_their_mass_alone": 0.24, "by_their_bonds_alone": 45, "in_the_pure_crystal": 130}, "4 THz": {"by_the_defects": 46, "by_their_mass_alone": 0.93, "by_their_bonds_alone": 48, "in_the_pure_crystal": 210}, "6 THz": {"by_the_defects": 53, "by_their_mass_alone": 7.2, "by_their_bonds_alone": 55, "in_the_pure_crystal": 320}}}, "lowest_resonance": {"frequency_THz": 5.4}, "the_guest's_neighbours": [{"to": "2 Ga", "distance_Å": 1.73, "stretching_constant_eV_per_Å2": 3.0}, {"to": "1 Ga", "distance_Å": 2.47, "stretching_constant_eV_per_Å2": -0.8}], "O's_neighbours_in_the_pure_crystal": [{"to": "2 Ga", "distance_Å": 1.84, "stretching_constant_eV_per_Å2": 13.1}, {"to": "1 Ga", "distance_Å": 1.94, "stretching_constant_eV_per_Å2": 6.0}], "principal_stiffnesses_against_moving_that_atom_alone_eV_per_Å2": {"H": [2.2, 4.2, 8.3], "O in the pure crystal": [5.3, 22.5, 25.8]}}, "HSE06": {"mean_conductivity_at_300_K_without_free_carriers_W_per_m_K": {"pure": 16.4, "1e17 per cm³": 16.4, "1e18 per cm³": 16.4, "1e19 per cm³": 16.3, "1e20 per cm³": 15.1, "1e21 per cm³": 11.0}, "defects_per_cm3_that_lower_it_by": {"a tenth": 1.4e+20, "half": "over 1e21"}, "with_1e20_defects_per_cm3": {"fall_at_300_K_percent": 7.9, "added_thermal_resistivity_at_300_K_m_K_per_kW": 5.2, "conductivity_at_300_K_with_part_of_the_scattering_W_per_m_K": {"the change of mass alone": 16.3, "the change of the bonds alone": 15.0}, "other_conductivities_W_per_m_K": {"along a, at 300 K": {"pure": 12.1, "with_defects": 11.2}, "along b, at 300 K": {"pure": 20.9, "with_defects": 19.0}, "across a and b, at 300 K": {"pure": 16.3, "with_defects": 15.2}, "at 200 K": {"pure": 27.7, "with_defects": 24.2}, "at 400 K": {"pure": 11.8, "with_defects": 11.1}, "at 600 K": {"pure": 7.61, "with_defects": 7.35}, "with boundaries that limit free paths to 20 nm, at 300 K": {"pure": 5.65, "with_defects": 5.22}, "with boundaries that limit free paths to 100 nm, at 300 K": {"pure": 9.04, "with_defects": 8.18}, "with boundaries that limit free paths to 1000 nm, at 300 K": {"pure": 13.1, "with_defects": 11.8}}, "below_which_half_of_the_heat_is_carried_by_relaxation_times_at_300_K": {"frequency_THz": {"pure": 2.2}, "free_path_nm": {"pure": 74}}, "mean_scattering_rates_of_phonons_at_300_K_per_ns": {"1 THz": {"by_the_defects": 0.18, "by_their_mass_alone": 0.0033, "by_their_bonds_alone": 0.18, "in_the_pure_crystal": 21}, "1.5 THz": {"by_the_defects": 0.92, "by_their_mass_alone": 0.016, "by_their_bonds_alone": 0.92, "in_the_pure_crystal": 47}, "2 THz": {"by_the_defects": 3.1, "by_their_mass_alone": 0.055, "by_their_bonds_alone": 3.3, "in_the_pure_crystal": 82}, "3 THz": {"by_the_defects": 33, "by_their_mass_alone": 0.21, "by_their_bonds_alone": 41, "in_the_pure_crystal": 160}, "4 THz": {"by_the_defects": 48, "by_their_mass_alone": 0.75, "by_their_bonds_alone": 50, "in_the_pure_crystal": 280}, "6 THz": {"by_the_defects": 50, "by_their_mass_alone": 3.0, "by_their_bonds_alone": 54, "in_the_pure_crystal": 380}}}, "lowest_resonance": {"frequency_THz": 3.2}, "the_guest's_neighbours": [{"to": "2 Ga", "distance_Å": 1.74, "stretching_constant_eV_per_Å2": 2.5}, {"to": "1 Ga", "distance_Å": 2.49, "stretching_constant_eV_per_Å2": -0.8}], "O's_neighbours_in_the_pure_crystal": [{"to": "2 Ga", "distance_Å": 1.84, "stretching_constant_eV_per_Å2": 12.7}, {"to": "1 Ga", "distance_Å": 1.94, "stretching_constant_eV_per_Å2": 5.4}], "principal_stiffnesses_against_moving_that_atom_alone_eV_per_Å2": {"H": [2.1, 4.3, 8.2], "O in the pure crystal": [5.7, 21.9, 26.0]}}, "PBEsol": {"mean_conductivity_at_300_K_without_free_carriers_W_per_m_K": {"pure": 17.2, "1e17 per cm³": 17.2, "1e18 per cm³": 17.2, "1e19 per cm³": 17.0, "1e20 per cm³": 15.6, "1e21 per cm³": 11.0}, "defects_per_cm3_that_lower_it_by": {"a tenth": 1.1e+20, "half": "over 1e21"}, "with_1e20_defects_per_cm3": {"fall_at_300_K_percent": 9.1, "added_thermal_resistivity_at_300_K_m_K_per_kW": 5.8, "conductivity_at_300_K_with_part_of_the_scattering_W_per_m_K": {"the change of mass alone": 17.0, "the change of the bonds alone": 15.5}, "other_conductivities_W_per_m_K": {"along a, at 300 K": {"pure": 12.5, "with_defects": 11.5}, "along b, at 300 K": {"pure": 22.4, "with_defects": 20.1}, "across a and b, at 300 K": {"pure": 16.8, "with_defects": 15.4}, "at 200 K": {"pure": 29.1, "with_defects": 24.9}, "at 400 K": {"pure": 12.3, "with_defects": 11.5}, "at 600 K": {"pure": 7.93, "with_defects": 7.6}, "with boundaries that limit free paths to 20 nm, at 300 K": {"pure": 5.83, "with_defects": 5.32}, "with boundaries that limit free paths to 100 nm, at 300 K": {"pure": 9.48, "with_defects": 8.44}, "with boundaries that limit free paths to 1000 nm, at 300 K": {"pure": 13.8, "with_defects": 12.3}}, "below_which_half_of_the_heat_is_carried_by_relaxation_times_at_300_K": {"frequency_THz": {"pure": 2.2}, "free_path_nm": {"pure": 72}}, "mean_scattering_rates_of_phonons_at_300_K_per_ns": {"1 THz": {"by_the_defects": 0.21, "by_their_mass_alone": 0.0038, "by_their_bonds_alone": 0.21, "in_the_pure_crystal": 18}, "1.5 THz": {"by_the_defects": 0.99, "by_their_mass_alone": 0.018, "by_their_bonds_alone": 1.0, "in_the_pure_crystal": 40}, "2 THz": {"by_the_defects": 3.4, "by_their_mass_alone": 0.065, "by_their_bonds_alone": 3.7, "in_the_pure_crystal": 70}, "3 THz": {"by_the_defects": 53, "by_their_mass_alone": 0.35, "by_their_bonds_alone": 62, "in_the_pure_crystal": 140}, "4 THz": {"by_the_defects": 42, "by_their_mass_alone": 1.0, "by_their_bonds_alone": 44, "in_the_pure_crystal": 230}, "6 THz": {"by_the_defects": 64, "by_their_mass_alone": 17, "by_their_bonds_alone": 62, "in_the_pure_crystal": 350}}}, "lowest_resonance": {"frequency_THz": 5.2}, "the_guest's_neighbours": [{"to": "2 Ga", "distance_Å": 1.74, "stretching_constant_eV_per_Å2": 2.6}, {"to": "1 Ga", "distance_Å": 2.45, "stretching_constant_eV_per_Å2": -0.7}], "O's_neighbours_in_the_pure_crystal": [{"to": "2 Ga", "distance_Å": 1.84, "stretching_constant_eV_per_Å2": 12.2}, {"to": "1 Ga", "distance_Å": 1.94, "stretching_constant_eV_per_Å2": 5.6}], "principal_stiffnesses_against_moving_that_atom_alone_eV_per_Å2": {"H": [1.8, 3.9, 7.5], "O in the pure crystal": [4.6, 20.7, 24.1]}}}, "agreement": "At 300 K, 1e20 of these defects per cm³ lower the mean conductivity by 9.2% in r²SCAN, 7.9% in HSE06 and 9.1% in PBEsol. So the methods agree closely on the added resistivity, whose largest value is 1.12 times the smallest. Beside that of the O that it replaces, the guest's mean stiffness is 73% lower in r²SCAN, 73% lower in HSE06 and 73% lower in PBEsol. In every method the change of the bonds alone scatters more than that of mass. The lowest resonance is at 5.4 THz in r²SCAN, 3.2 THz in HSE06 and 5.2 THz in PBEsol.", "structure": {"host": {"cell_in_Å": {"r²SCAN": {"a": 12.276, "b": 3.047, "c": 5.822, "β": 103.8}, "HSE06": {"a": 12.285, "b": 3.042, "c": 5.807, "β": 103.736}, "PBEsol": {"a": 12.273, "b": 3.049, "c": 5.811, "β": 103.733}}, "sites_in_r²SCAN": [["Ga", "4i", 0.0907, 0.0, 0.295], ["Ga", "4i", 0.3412, 0.0, 0.1853], ["O", "4i", 0.1647, 0.0, 0.6094], ["O", "4i", 0.1733, 0.0, 0.0629], ["O", "4i", 0.4963, 0.0, 0.7561]], "starting_structure": "a measured one from the Crystallography Open Database"}, "the_guest's_place_in_r²SCAN_as_fractions_of_the_cell": [0.47, 0.0, 0.741], "nearby_atoms_in_r²SCAN_in_Å_from_the_guest_with_x_along_a_and_y_in_the_plane_of_a_and_b": [["H", 0.0, 0.0, 0.0], ["Ga", -0.78, -1.53, -0.23], ["Ga", -0.78, 1.52, -0.23], ["Ga", 2.43, 0.0, 0.46], ["O", -0.27, 0.0, 2.71], ["O", -1.17, -1.51, -2.0], ["O", -1.17, 1.51, -2.0], ["O", -2.05, -1.51, 1.11], ["O", -2.04, 1.51, 1.11], ["O", 1.07, 0.0, -2.77], ["O", 2.47, -1.48, -0.73], ["O", 2.47, 1.48, -0.73], ["O", 0.27, 3.0, 0.09], ["O", 0.27, -3.0, 0.09], ["O", 2.05, -1.48, 1.8], ["O", 2.05, 1.48, 1.8], ["Ga", -0.81, 0.0, -3.19], ["Ga", -2.22, 0.0, 2.52]]}, "notes": {"on all the methods": ["These values are for this defect alone, spread at random, with no clusters or precipitates. The higher concentrations may be far more than the crystal can dissolve.", "A charged defect comes with free carriers or with other defects that balance its charge, and their own scattering is left out, as is any heat that carriers conduct. For a shallow dopant, the free carriers can scatter more than the dopant does.", "The charge's pull on the ions is included only within the supercell. In 16 tests in r²SCAN, carrying it on to 11 Å by Coulomb's law typically raised the added resistivity by about 10% (from −4 to +21%), so it's probably a little low here, unless other charges screen that pull. The rates at the lowest frequencies typically rose by half, and at most nearly threefold, while some others fell. In 56 more tests it moved the lowest resonance by over 10% in about a tenth, and at most by a factor of two.", "Spin–orbit coupling is left out.", "In r²SCAN, the added resistivity at 1e20 per cm³ changes by 3.2% without the finest mesh of wavevectors, by relaxation times, and by 5.3% if the second neighbours' own force constants come from the strain alone.", "One of the pure crystal's shear moduli can be found from its long waves in two ways, which elasticity requires to agree. As speeds of sound, they differ by 8% in r²SCAN, probably from errors in the supercell's most distant force constants. ", "The pure crystal's own force constants and scattering rates were calculated once beforehand, in 1,291 core-hours, which the runs below leave out.", "VASP prints its BRMIX warning once in a charged cell's first, rough run, since that starts from neutral atoms' density. That one is harmless."]}, "run_times": ["r²SCAN relaxation in VASP (90 atoms): 858 s on 16 vCPUs (Intel Xeon).", "r²SCAN force constants in VASP, 5 runs (90 atoms): 1,674 to 4,208 s each on 16 vCPUs (AMD EPYC, Intel Xeon).", "the change in the force constants, and the supercell's stability, 4 runs: 1 to 2 s each on 4 vCPUs (AMD EPYC, Intel Xeon).", "r²SCAN relaxation in VASP (160 atoms): 1,248 s on 32 vCPUs (AMD EPYC).", "r²SCAN force constants in VASP, 3 runs (160 atoms): 1,691 to 2,213 s each on 32 vCPUs (AMD EPYC).", "the T-matrix, and the Boltzmann equation in phono3py, 3 runs: 122 to 177 s each on 16 vCPUs (AMD EPYC, Intel Xeon).", "the scattering's phase shifts, for any resonances, 3 runs: 80 to 84 s each on 16 vCPUs (AMD EPYC).", "HSE06 relaxation in VASP, 2 runs (90 atoms): 706 to 2,038 s each on 32 vCPUs (AMD EPYC, Intel Xeon).", "HSE06 force constants in VASP, 3 runs (90 atoms): 2,412 to 3,651 s each on 32 vCPUs (AMD EPYC).", "PBEsol relaxation in VASP (90 atoms): 556 s on 16 vCPUs (AMD EPYC).", "PBEsol force constants in VASP (90 atoms): 1,081 s on 16 vCPUs (Intel Xeon)."]}